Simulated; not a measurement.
{"formula": "CdGa4Sb4Se", "space_group": "R3m", "property": "point defect", "of": {"defect": "Sb vacancy", "site": ["Sb", "3a", 0, 0, 0.9478]}, "method": {"name": "HSE06 supercell at one k-point, with the atoms held where r²SCAN+rVV10 left them after a search in PBEsol, and corrected for its size", "program": "VASP 6.6.1, with our DFT code for the band gap and the permittivities, and pydefect 0.10.1 for the correction", "known_error": "Seven anion vacancies' levels were 0.5 eV from measured ones on average."}, "notes": ["The remaining notes are on the crystal's structure and ground state.", "The ground state's two gaps alone don't show whether spin–orbit coupling has inverted the bands.", "With spin–orbit coupling a gap in r²SCAN+rVV10 is usually too narrow, unless the bands are inverted, so it needn't be nearer the real one than the gap without."], "caution": "Some of these results are doubtful; see the notes after them.", "structure": {"cell": {"a": 4.312, "c": 53.007}, "sites": [["Cd", "3a", 0, 0, 0], ["Ga", "3a", 0, 0, 0.1981], ["Ga", "3a", 0, 0, 0.3986], ["Ga", "3a", 0, 0, 0.5979], ["Ga", "3a", 0, 0, 0.7982], ["Sb", "3a", 0, 0, 0.1481], ["Sb", "3a", 0, 0, 0.5479], ["Sb", "3a", 0, 0, 0.7481], ["Sb", "3a", 0, 0, 0.9478], ["Se", "3a", 0, 0, 0.3526]], "relaxed_in": "r²SCAN+rVV10", "starting_structure": "a calculated one, made by putting other elements into a structure from the Materials Project or the Crystallography Open Database and relaxing it with the learned potential PET-OMat"}, "values": {"host_band_gap_eV": 0.8, "stable_charges": [1, 0, -1], "further_charges_may_be_stable": true, "transition_levels": [{"charges": "+1/0", "above_valence_band_eV": 0.03, "below_conduction_band_eV": 0.77}, {"charges": "0/-1", "above_valence_band_eV": 0.31, "below_conduction_band_eV": 0.48}]}, "ground_state": {"method": "r²SCAN+rVV10", "program": "our DFT code", "energy_above_hull_meV_per_atom": 7, "magnetic_order": "none"}, "notes_on_the_results": {"notes": ["Charges from +3 to −3 were calculated, in a supercell of 70 atoms whose images lie 11.4 Å apart. There, at one mean-value k-point, away from Γ, VASP relaxed 23 defect structures with PBEsol, and then, with r²SCAN+rVV10, the best at each charge that the defect held. A relaxation stops, often at its first step in the second functional, once it is predicted to gain under 4 meV more in the first or 8 meV in the second, and that gain is counted. One that runs out of steps may have up to 50 meV left. The size correction (after Kumagai and Oba) uses a static permittivity of 13.3, from our DFT code's perturbation theory with r²SCAN. That functional gives this crystal a direct gap of only 0.47 eV, so the permittivity is a rough one, from a coarse k-mesh that avoids the points of high symmetry. Of three sites it is on the one that is lowest at a charge of +3, by 0.34 and 0.36 eV in PBEsol. Its other charges were started only there, and on another site its levels may differ. Of the four sites that Sb has, only three were calculated.", "VASP then ran HSE06 on five of the defect's structures and on the perfect cell, with the atoms held. Those are the states that were stable in r²SCAN or might become so, and the hybrid hasn't tested any other charge. The valence-band top is the perfect cell's highest level, moved by r²SCAN's step from its k-point to the true top, and the gap of 0.8 eV is HSE06's by our DFT code. These values leave out spin–orbit coupling, which narrows the ground state's gap by 0.21 eV.", "As the Fermi level rises through the gap, the defect's charge goes from +1 to 0, then −1. (+1/0) lies 0.03 eV above the valence-band top and 0.77 eV below the conduction-band bottom. (0/−1) lies 0.31 eV above the valence-band top and 0.48 eV below the conduction-band bottom.", "Counting from the valence-band top, the study from r²SCAN+rVV10's energies, in the same gap, has (0/−1) at 0.18 eV; (−1/−2) at 0.79 eV.", "At a charge of +1, one Cd atom nearby moves 3.2 Å, into the empty site, and then has 3 Ga at 2.82 to 2.87 Å. At a charge of 0, with one unpaired electron and 56% of the atoms' spin on two Ga and one Cd, one Cd atom nearby moves 3.1 Å, into the empty site, and then has 3 Ga at 2.65 to 2.79 Å. At a charge of −1, one Cd atom nearby moves 3.0 Å, into the empty site, and then has 3 Ga at 2.52 to 2.73 Å.", "At a charge of +1, 0 and −1 it has in effect become Cd on Sb's site beside a vacancy of Cd. No barrier to that change was calculated, so a plain vacancy may persist, with other levels. Only the nearest neighbours are listed, so longer bonds may be left out.", "The study in r²SCAN has these doubts, which the hybrid hasn't tested. With the Fermi level at the valence-band top, Se on Sb's site and a distant vacancy of Se together cost 0.5 eV less, so there this vacancy may turn into such a pair.", "The level (+1/0) lies so near the valence-band top that the charge +1 may not be stable.", "The remaining notes are on the crystal's structure and ground state.", "In r²SCAN+rVV10, a gap as narrow as this crystal's is often half the real one, or less."]}, "run_times": {"this_property": ["Our DFT code, r²SCAN single point, 2 runs (10 atoms): 5 s (49 k-points) and 10 s (169 k-points) on 4 vCPUs (AMD EPYC 9R45).", "Our DFT code, r²SCAN single point with band energies, 2 runs (10 atoms, 100 k-points): 11 s (bands at 20 k-points) and 19 s (bands at 55 k-points) on 4 vCPUs.", "Our DFT code, HSE06 single point with band energies (10 atoms, 64 k-points, bands at 3 k-points): 2.7 min on 16 vCPUs (AMD EPYC).", "Our DFT code, r²SCAN single point with band energies (10 atoms, 100 k-points, bands at 4 k-points): 11 s on 4 vCPUs (AMD EPYC).", "Our DFT code, r²SCAN DFPT permittivity and Born charges with their ground state (10 atoms, 25 k-points): 5.5 min on 4 vCPUs (AMD EPYC).", "Our DFT code, r²SCAN DFPT Γ-point phonons with their ground state (10 atoms, 25 k-points): 6.0 min on 16 vCPUs (AMD EPYC).", "pydefect, finite-size charge corrections, 35 runs: 2 to 4 s each on 4 vCPUs (AMD EPYC), summing to 1.8 min.", "Its runs, timed or not, include those on the perfect crystal, and the semilocal search for the defect's structures."]}}